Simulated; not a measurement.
{"formula": "PtGeSe", "space_group": "Pca2_1", "property": "point defect", "of": {"defect": "S on Se's site"}, "method": {"name": "r²SCAN supercell at one k-point, searched from several starting structures in PBEsol, corrected for its size, and set against HSE06's band edges", "program": "VASP 6.6.1, with our DFT code for the band edges and the permittivity, and pydefect 0.10.1 for the correction", "known_error": "This sort of defect wasn't checked systematically, but donors' levels deeper than 0.1 eV were 0.4 eV from measured ones on average, and anion vacancies' 0.6 eV; formation energies were 0.5 eV off for Schottky and Frenkel pairs, nearly all in halides, and a like calculation of neutral oxygen vacancies was 0.8 eV off."}, "notes": ["Charges from +2 to −2 were calculated, in a supercell of 48 atoms whose images lie 10.5 Å apart. There, at one mean-value k-point, away from Γ, VASP relaxed 13 defect structures with PBEsol, and then, with r²SCAN, the best at each charge that the defect held. A relaxation stops, often at its first step in the second functional, once it is predicted to gain under 4 meV more in the first or 8 meV in the second, and that gain is counted. One that runs out of steps may have up to 50 meV left. The size correction (after Kumagai and Oba) uses a static permittivity of 23 to 26 by axis.", "An electron that might trap itself beside it wasn't sought. Only the nearest neighbours are listed, so longer bonds may be left out."], "values": {"host_band_gap_eV": 0.85, "stable_charges": [0], "transition_levels": [], "formation_energy_with_fermi_level_at_valence_band_top_eV": {"0": 0.15}, "formation_energy_with_fermi_level_in_mid_gap_eV": 0.15, "growth_for_these_energies": {"favours_the_defect": "most", "chemical_potentials_from_elements_at_0_K_eV": {"S": -0.34, "Se": -0.16}, "in_equilibrium_with": ["solid PtGeS from the Materials Project"]}}, "structure": {"cell": {"a": 6.054, "b": 6.111, "c": 6.025}, "sites": [["Pt", "4a", -0.0095, 0.2605, 0], ["Ge", "4a", 0.1177, 0.6253, 0.1212], ["Se", "4a", 0.1166, 0.1368, 0.3886]], "relaxed_in": "r²SCAN", "starting_structure": "a measured one from the Crystallography Open Database"}, "ground_state": {"method": "r²SCAN", "program": "our DFT code", "energy_above_hull_meV_per_atom": 0, "magnetic_order": "none"}, "notes_on_the_results": {"notes": ["Aligned by the mean electrostatic potential, HSE06's valence-band top lies 0.16 eV below r²SCAN's, and its conduction-band bottom 0.08 eV above r²SCAN's, whose gap is 0.61 eV with the supercell's settings. These values leave out spin–orbit coupling, which hardly changes the ground state's gap. Unless it is said below, a deep level stays put while those edges move, so its depth changes by that edge's shift.", "The defect is neutral at every Fermi level, with no level in the gap.", "At a charge of 0, it has 1 Ge at 2.39 Å and 3 Pt at 2.51 to 2.56 Å, where Se had 1 Ge at 2.47 Å and 3 Pt at 2.58 to 2.60 Å.", "The remaining notes are on the crystal's structure and ground state.", "At its size, the gap in r²SCAN is typically 20 to 40% too narrow, by our tests, and can be under half the real one."]}, "run_times": {"this_property": ["Our DFT code, HSE06 single point with band energies (12 atoms, 5×5×5 k-mesh, bands at 6 k-points): 4.4 min on 16 vCPUs (AMD EPYC).", "Our DFT code, HSE06 single point (12 atoms, 5×5×5 k-mesh): 2.8 min on 16 vCPUs (AMD EPYC).", "Our DFT code, r²SCAN single point with band energies (12 atoms, 5×5×5 k-mesh, bands at 4 k-points): 18 s on 4 vCPUs (AMD EPYC).", "Our DFT code, r²SCAN DFPT Γ-point phonons, permittivity and Born charges with their ground state (12 atoms, 96 k-points, 8×8×8 k-mesh for the density and further k-points of its own for the field's response): 3.2 min on 16 vCPUs (AMD EPYC).", "pydefect, finite-size charge corrections, 12 runs: 2 to 3 s each on 4 vCPUs (AMD EPYC), summing to 25 s.", "Its runs, timed or not, include those on the perfect crystal, and any on an element, but not those behind its hull of competing phases."]}}